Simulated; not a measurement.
{"material": "amorphous SiO₂/largely crystalline HfO₂ with an oxide layer of 75% W and 25% Mo", "family": "dipole layers between amorphous silica and largely crystalline hafnia", "design": {"dopant": "W", "codopant": "Mo", "share": 25}, "added_cations_1e14_per_cm2": {"Mo": 1.81, "W": 5.44}, "method": "Learned potentials made this structure. NEP89 quenched the two films, and PET-MAD relaxed them, and then, with every mass set to 25 u, melted the middle of the stack at 5000 K, held it at 3200 K for 4.5 ps, cooled it to 1400 K in 9 ps and then to 100 K, and relaxed it. r²SCAN at 500 eV (PAW, Γ point, dipole correction) then relaxed it for up to 12 steps, towards 0.12 eV/Å. Atoms tagged 0 stayed where the potentials put them, and those tagged 2 moved as one body. The undoped stacks' and crystalline oxides' values were calculated beforehand in the DFT code, with the same PAW files. A threshold shift is the vacuum step of a blank, which is the same stack with a layer of HfO₂, less this stack's.", "check_against_measurements": "This method missed its check: for six elements, differences between mean shifts were 0.32 V off, where 0.25 was allowed and predicting no change gives 0.44. That supports a large change's direction, and not its size. The other quantities are unchecked. No measured shift was compared for Mo. No measured shift was compared for W.", "limits": "There is no silicon channel, gate metal or fixed charge, and the layer was put at the interface by hand. The potentials have no explicit long-range electrostatics. PET-MAD's energies favour large dipoles more than r²SCAN's do, so it probably exaggerates differences between layers. The slab's free faces can set its gap. The melt's height is fixed by an assumed volume for each oxide, which the added thickness mostly repeats.", "note": "This is one small glass. Its step scatters from glass to glass by 0.6 to 1.2 V, depending on the layer, so only the mean of many is a prediction. A state's shares are as the DFT code divides it among the atoms, and another division would give other shares.", "zero_of_the_shifts": "The blank only adds HfO₂ to HfO₂, which should shift nothing, yet its vacuum step lies 0.26 ± 0.05 V from that of the stack with no layer, for an unknown cause. So the zero of these shifts is unsure by about that much, and those from the blank were mostly more negative than the measured ones. This layer's mean shift is negative from the blank and positive from the stack with no layer, so the calculation doesn't show which way it moves a threshold.", "threshold_shift_of_all_cells_V": {"mean": -0.197, "standard_error": 0.074, "cells": 125, "mean_from_the_stack_with_no_layer": 0.069}, "left_out_of_the_mean_because": "the gap was under 0.2 eV", "r2SCAN": {"vacuum_step_hafnia_less_silica_eV": -2.919, "slab_gap_eV": 0.037, "highest_filled_state_shares": {"O": 0.93, "Si": 0.06, "Hf": 0.0, "W": 0.0, "Mo": 0.01}, "lowest_empty_state_shares": {"O": 0.38, "Si": 0.01, "Hf": 0.01, "W": 0.02, "Mo": 0.57}, "threshold_shift_V": 1.865, "largest_force_left_eV_per_angstrom": 0.078, "dopants": {"Mo": {"effective_coordination_number": 4.39, "oxygen_bond_angstrom": 1.824, "share_of_its_oxygens_on_Si": 0.1, "share_of_its_oxygens_on_Hf": 0.8}, "W": {"effective_coordination_number": 4.1, "oxygen_bond_angstrom": 1.804, "share_of_its_oxygens_on_Si": 0.08, "share_of_its_oxygens_on_Hf": 0.62}}, "Si_O_Si_bridges": 46, "oxygens_on_one_Si": 4, "O_O_bonds": 0}, "structure_from_the_learned_potentials": {"cell_angstrom": [10.5, 10.5, 31.0], "elements": "O Si O O O Si Si Si Si O O Si O O Si O O Si O O O Si O O O O O Si Si Si O O O O O Si O Si O Si O O O Si Si O O O Si Si O O Si O Si O O O O O O Si O O Si O O O O O O Si Hf O O Hf O Hf O Hf O O Hf O Hf O O O O O Hf Hf Hf O O Hf O O O Hf O Hf O Hf O O O O Hf Hf Hf Hf O Hf O O O Hf O O O O O Hf O Hf O O O O Hf O O O O Hf O O O O O Hf O O W O W O O O Mo W O W O O O O W O Mo O O W O O O O O O O O O O O O", "tags": "00010110100001111010110111100011010001011100000110011110100001100101011122221121112222111111222122112222111122111222211221212211111221112122221111111111111111111111111111111111", "positions_angstrom": [[9.705, 2.914, 5.384], [5.353, 4.503, 6.795], [2.316, 9.972, 5.909], [6.076, 3.87, 10.729], [0.91, 6.389, 7.725], [8.382, 5.591, 13.248], [4.911, 0.274, 11.97], [0.956, 6.766, 6.126], [1.352, 7.255, 11.63], [6.154, 0.969, 7.991], [7.594, 1.298, 5.822], [10.492, 2.656, 8.535], [0.578, 3.699, 7.439], [8.16, 8.174, 10.343], [4.814, 2.869, 10.923], [1.562, 7.361, 10.043], [2.062, 10.166, 10.357], [9.18, 1.547, 6.161], [5.037, 10.296, 10.462], [6.654, 5.392, 6.416], [0.954, 3.473, 11.794], [2.001, 10.015, 11.956], [1.204, 1.643, 8.912], [0.665, 0.174, 12.554], [2.193, 9.864, 14.83], [5.323, 1.827, 12.085], [9.043, 4.546, 12.199], [7.882, 5.614, 7.421], [3.874, 9.891, 6.446], [2.011, 6.292, 8.91], [10.287, 7.531, 11.944], [6.068, 8.906, 8.76], [5.508, 2.968, 6.278], [1.949, 5.828, 12.11], [10.183, 0.298, 5.811], [0.75, 9.684, 6.374], [4.953, 0.424, 5.743], [6.99, 7.76, 9.258], [9.308, 1.839, 7.759], [2.146, 4.441, 11.264], [10.017, 0.089, 10.199], [3.553, 3.711, 11.514], [0.666, 5.363, 5.302], [6.073, 1.426, 6.425], [3.725, 6.947, 6.608], [9.153, 5.271, 6.577], [5.13, 4.514, 8.416], [2.068, 4.854, 9.68], [9.866, 3.321, 11.473], [10.303, 4.247, 6.118], [4.221, 5.457, 6.15], [9.827, 3.333, 9.856], [0.898, 0.105, 9.316], [8.755, 9.686, 12.337], [6.308, 4.867, 9.481], [3.804, 10.355, 8.01], [9.272, 1.896, 12.02], [2.442, 7.147, 5.672], [4.506, 8.368, 6.371], [0.769, 9.697, 8.008], [0.193, 8.203, 5.909], [8.762, 8.13, 11.796], [4.722, 10.413, 15.758], [7.91, 7.113, 8.072], [4.909, 0.551, 8.96], [2.186, 8.45, 12.352], [7.689, 4.542, 8.642], [4.403, 2.02, 9.602], [3.37, 6.848, 8.204], [3.328, 0.218, 12.6], [6.264, 6.408, 9.945], [9.737, 0.355, 11.78], [0.872, 6.547, 25.259], [0.864, 2.545, 23.691], [0.872, 5.07, 23.875], [4.37, 1.293, 25.271], [9.558, 2.982, 21.855], [4.28, 0.351, 21.385], [2.622, 5.396, 25.691], [0.726, 1.896, 21.389], [0.098, 1.477, 16.161], [2.221, 0.006, 17.569], [6.12, 3.956, 24.165], [6.122, 0.145, 25.698], [0.869, 1.29, 25.271], [7.868, 10.324, 23.877], [6.002, 1.227, 21.462], [7.144, 6.437, 16.002], [2.917, 9.329, 22.085], [8.474, 1.876, 17.872], [5.953, 4.978, 20.317], [2.988, 2.624, 19.268], [7.871, 6.546, 25.262], [4.367, 7.794, 23.684], [0.87, 10.325, 23.87], [1.989, 5.896, 19.986], [2.619, 2.587, 25.646], [7.866, 2.546, 23.686], [6.02, 9.135, 22.091], [0.799, 10.06, 16.251], [6.123, 7.836, 25.639], [7.87, 1.295, 25.27], [4.371, 10.321, 23.882], [2.62, 3.954, 24.17], [0.311, 6.907, 20.365], [4.205, 5.999, 20.252], [1.417, 6.699, 14.716], [8.024, 8.648, 19.637], [6.12, 9.208, 24.167], [9.62, 9.211, 24.156], [6.262, 2.438, 18.211], [2.922, 6.651, 16.33], [8.472, 0.727, 20.271], [4.371, 6.541, 25.266], [2.614, 7.839, 25.636], [9.613, 2.59, 25.647], [7.866, 7.796, 23.676], [0.936, 8.461, 21.459], [9.99, 4.1, 17.338], [9.622, 5.401, 25.689], [4.37, 5.07, 23.876], [2.376, 5.947, 18.051], [9.621, 7.841, 25.626], [4.363, 7.597, 21.56], [4.367, 2.542, 23.686], [2.619, 9.207, 24.162], [6.368, 6.647, 21.467], [2.011, 8.616, 19.513], [9.505, 8.761, 22.093], [7.273, 3.389, 19.707], [7.659, 8.155, 21.583], [9.622, 0.146, 25.687], [6.121, 5.395, 25.69], [0.624, 0.022, 21.157], [4.522, 9.074, 20.116], [7.598, 2.422, 21.513], [2.616, 0.144, 25.69], [9.729, 10.065, 17.843], [7.87, 5.073, 23.874], [0.873, 7.795, 23.673], [6.117, 2.587, 25.64], [9.619, 3.958, 24.17], [6.319, 3.957, 22.016], [2.468, 6.932, 21.702], [6.033, 4.718, 15.462], [7.93, 7.03, 12.679], [3.137, 3.068, 15.982], [6.845, 3.719, 16.686], [9.962, 8.797, 14.966], [9.384, 5.961, 14.515], [3.272, 9.431, 18.641], [10.209, 2.441, 17.667], [3.914, 8.253, 17.525], [8.196, 10.297, 18.784], [6.939, 6.136, 18.801], [6.511, 0.459, 18.404], [2.812, 1.795, 21.283], [0.468, 2.063, 19.313], [3.993, 9.593, 14.463], [9.484, 6.872, 17.183], [10.427, 7.194, 15.472], [4.787, 3.473, 19.404], [7.043, 4.899, 13.91], [7.713, 7.135, 17.505], [2.584, 4.725, 15.574], [1.968, 2.883, 17.465], [1.903, 3.963, 20.358], [4.46, 2.412, 17.171], [2.513, 1.997, 14.829], [4.042, 7.873, 14.88], [7.37, 8.845, 17.257], [1.196, 8.035, 16.701], [5.434, 9.788, 13.155], [4.831, 3.559, 14.853], [4.817, 5.715, 16.316], [3.844, 0.717, 19.339]]}, "structure_after_r2SCAN": {"cell_angstrom": [10.5, 10.5, 31.0], "elements": "O Si O O O Si Si Si Si O O Si O O Si O O Si O O O Si O O O O O Si Si Si O O O O O Si O Si O Si O O O Si Si O O O Si Si O O Si O Si O O O O O O Si O O Si O O O O O O Si Hf O O Hf O Hf O Hf O O Hf O Hf O O O O O Hf Hf Hf O O Hf O O O Hf O Hf O Hf O O O O Hf Hf Hf Hf O Hf O O O Hf O O O O O Hf O Hf O O O O Hf O O O O Hf O O O O O Hf O O W O W O O O Mo W O W O O O O W O Mo O O W O O O O O O O O O O O O", "tags": "00010110100001111010110111100011010001011100000110011110100001100101011122221121112222111111222122112222111122111222211221212211111221112122221111111111111111111111111111111111", "positions_angstrom": [[9.705, 2.914, 5.384], [5.353, 4.503, 6.795], [2.316, 9.972, 5.909], [6.13, 3.815, 10.711], [0.91, 6.389, 7.725], [8.651, 5.585, 13.26], [4.988, 0.232, 11.954], [0.956, 6.766, 6.126], [1.386, 7.225, 11.615], [6.154, 0.969, 7.991], [7.594, 1.298, 5.822], [10.492, 2.656, 8.535], [0.578, 3.699, 7.439], [8.14, 8.154, 10.412], [4.854, 2.845, 10.929], [1.584, 7.361, 10.038], [2.122, 10.16, 10.36], [9.18, 1.547, 6.161], [5.095, 10.287, 10.439], [6.654, 5.392, 6.416], [1.074, 3.364, 11.745], [2.098, 9.959, 11.958], [1.204, 1.643, 8.912], [0.777, 0.127, 12.591], [2.532, 9.644, 14.871], [5.342, 1.797, 12.099], [9.24, 4.559, 12.168], [7.882, 5.614, 7.421], [3.874, 9.891, 6.446], [2.011, 6.292, 8.91], [10.333, 7.528, 11.922], [6.071, 8.854, 8.773], [5.508, 2.968, 6.278], [1.926, 5.782, 12.105], [10.183, 0.298, 5.811], [0.75, 9.684, 6.374], [4.953, 0.424, 5.743], [7.006, 7.727, 9.285], [9.308, 1.839, 7.759], [2.204, 4.418, 11.243], [10.087, 0.049, 10.245], [3.637, 3.751, 11.515], [0.666, 5.363, 5.302], [6.073, 1.426, 6.425], [3.725, 6.947, 6.608], [9.153, 5.271, 6.577], [5.13, 4.514, 8.416], [2.087, 4.851, 9.672], [9.977, 3.275, 11.467], [10.303, 4.247, 6.118], [4.221, 5.457, 6.15], [9.843, 3.32, 9.864], [0.942, 0.096, 9.321], [8.841, 9.673, 12.394], [6.316, 4.844, 9.481], [3.804, 10.355, 8.01], [9.386, 1.871, 12.066], [2.442, 7.147, 5.672], [4.506, 8.368, 6.371], [0.769, 9.697, 8.008], [0.193, 8.203, 5.909], [8.81, 8.126, 11.834], [5.082, 10.073, 15.768], [7.91, 7.113, 8.072], [4.909, 0.551, 8.96], [2.243, 8.388, 12.354], [7.689, 4.542, 8.642], [4.394, 2.003, 9.623], [3.37, 6.848, 8.204], [3.453, 0.081, 12.614], [6.29, 6.375, 9.977], [9.842, 0.324, 11.826], [1.477, 6.311, 25.404], [1.469, 2.309, 23.836], [1.477, 4.834, 24.02], [4.975, 1.057, 25.416], [10.162, 2.714, 21.998], [4.908, 0.055, 21.469], [3.227, 5.16, 25.836], [1.342, 1.632, 21.529], [0.711, 1.212, 16.305], [2.753, -0.348, 17.679], [6.724, 3.72, 24.31], [6.727, -0.092, 25.843], [1.473, 1.054, 25.416], [8.473, 10.087, 24.022], [6.604, 0.994, 21.578], [7.574, 6.291, 16.1], [3.538, 9.075, 22.222], [9.106, 1.67, 18.026], [6.539, 4.742, 20.457], [3.607, 2.358, 19.434], [8.476, 6.31, 25.407], [4.972, 7.558, 23.829], [1.475, 10.089, 24.015], [2.568, 5.64, 20.124], [3.224, 2.35, 25.791], [8.47, 2.31, 23.831], [6.615, 8.897, 22.226], [1.256, 9.732, 16.373], [6.728, 7.6, 25.784], [8.474, 1.058, 25.415], [4.976, 10.085, 24.028], [3.225, 3.718, 24.315], [0.873, 6.632, 20.54], [4.784, 5.733, 20.403], [1.816, 6.263, 14.873], [8.568, 8.473, 19.822], [6.725, 8.972, 24.312], [10.224, 8.974, 24.301], [6.911, 2.276, 18.299], [3.359, 6.363, 16.422], [9.074, 0.521, 20.428], [4.976, 6.305, 25.411], [3.219, 7.603, 25.782], [10.218, 2.354, 25.792], [8.471, 7.56, 23.822], [1.529, 8.195, 21.596], [10.704, 3.838, 17.45], [10.226, 5.165, 25.834], [4.974, 4.834, 24.021], [2.938, 5.674, 18.181], [10.226, 7.605, 25.772], [4.954, 7.342, 21.694], [4.972, 2.306, 23.831], [3.224, 8.971, 24.307], [6.959, 6.403, 21.606], [2.615, 8.286, 19.64], [10.106, 8.523, 22.244], [7.884, 3.19, 19.851], [8.256, 7.905, 21.737], [10.226, -0.09, 25.832], [6.725, 5.158, 25.835], [1.238, -0.241, 21.3], [5.124, 8.774, 20.214], [8.196, 2.202, 21.643], [3.22, -0.092, 25.835], [10.294, 9.824, 18.013], [8.475, 4.837, 24.019], [1.477, 7.559, 23.818], [6.722, 2.351, 25.786], [10.223, 3.722, 24.315], [6.918, 3.728, 22.163], [3.058, 6.678, 21.846], [6.522, 4.516, 15.559], [8.065, 7.006, 12.78], [3.743, 2.746, 16.118], [7.443, 3.579, 16.784], [10.416, 8.557, 15.141], [9.717, 5.883, 14.478], [3.837, 9.134, 18.729], [10.865, 2.179, 17.806], [4.464, 7.953, 17.61], [8.764, 10.098, 18.944], [7.476, 5.928, 18.932], [7.106, 0.293, 18.53], [3.435, 1.514, 21.42], [1.112, 1.8, 19.469], [4.3, 9.348, 14.447], [9.961, 6.55, 17.296], [10.856, 6.901, 15.575], [5.403, 3.23, 19.507], [7.388, 4.8, 13.966], [8.206, 6.912, 17.602], [3.133, 4.383, 15.733], [2.607, 2.537, 17.628], [2.533, 3.708, 20.525], [5.127, 2.14, 17.262], [3.148, 1.673, 14.949], [4.34, 7.62, 14.853], [7.956, 8.646, 17.427], [1.708, 7.744, 16.793], [5.617, 9.723, 13.078], [5.391, 3.279, 14.982], [5.292, 5.496, 16.38], [4.407, 0.425, 19.448]]}, "run_times": ["melt and quench of 2 cells with the learned potential PET-MAD, 64 runs (176 atoms): 2,081 to 5,469 s each on 4 vCPUs (AMD EPYC, Intel Xeon).", "r²SCAN relaxation, 127 runs (176 atoms): 154 to 815 s each on 16 vCPUs (AMD EPYC, Intel Xeon).", "HSE06 single point, 4 runs (176 atoms): 682 to 804 s each on 16 vCPUs (AMD EPYC, Intel Xeon)."]}